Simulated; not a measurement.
{"formula": "Ca2TaVO6", "space_group": "P2_1/c", "property": "electric field gradients and quadrupole couplings", "method": {"name": "r²SCAN+U (U = 1 eV on V)", "program": "dft", "known_error": "In our tests on 74 crystals, none a known magnet or with a U, 83 quadrupole couplings lay typically 10% from the measured ones, but small ones can be far off, and in four salts with nearly degenerate d orbitals Fe's Mössbauer splittings were mostly 1.6 to 3 times too large."}, "notes": ["The gradients are for atoms at rest. Vzz is the tensor's principal value of largest size. A coupling is the size of eQVzz/h, for the isotope's tabulated quadrupole moment Q (Stone, IAEA, INDC(NDS)-0833, 2021). A site's number counts its element's sites in the structure's order.", "Spin–orbit coupling is left out, which can move the gradients at and beside Ta. In our tests it moved some heavy elements' by next to nothing, and Bi's in Bi₂Se₃ by over half.", "The remaining notes are on the crystal's structure and ground state.", "In our tests on oxides, the gap in r²SCAN with a U missed measured ones by 0.5 eV on average, and was about as often too wide as too narrow.", "r²SCAN+U can choose the wrong magnetic order, or give one to a crystal that really has none."], "caution": "Some of these results are doubtful; see the notes after them.", "structure": {"cell": {"a": 5.443, "b": 5.566, "c": 9.422, "beta": 125.26}, "sites": [["Ca", "4e", 0.2629, 0.0476, 0.7509], ["Ta", "2a", 0, 0, 0], ["V", "2d", 0.5, 0, 0.5], ["O", "4e", 0.1625, 0.0257, 0.25], ["O", "4e", 0.2476, 0.7129, 0.0484], ["O", "4e", 0.3382, 0.2066, 0.0443]], "relaxed_in": "r²SCAN+U (U = 1 eV on V)", "starting_structure": "a calculated one from the Alexandria database"}, "values": {"sites": {"Ca": {"Vzz_1e21_V_per_m2": -2.07, "asymmetry": 0.28, "isotope": "43Ca", "quadrupole_coupling_size_MHz": 2.05, "highest_NQR_line_MHz": 0.435}, "Ta": {"Vzz_1e21_V_per_m2": -10.6, "asymmetry": 0.68, "isotope": "181Ta", "quadrupole_coupling_size_MHz": 815, "highest_NQR_line_MHz": 166}, "V": {"Vzz_1e21_V_per_m2": -8.98, "asymmetry": 0.18, "Vzz_axis": "towards a neighbouring O", "isotope": "51V", "quadrupole_coupling_size_MHz": 11.3, "highest_NQR_line_MHz": 2.41}, "O1": {"Vzz_1e21_V_per_m2": 2.18, "asymmetry": 0.33, "isotope": "17O", "quadrupole_coupling_size_MHz": 1.35, "highest_NQR_line_MHz": 0.397}, "O2": {"Vzz_1e21_V_per_m2": -1.86, "asymmetry": 0.89, "isotope": "17O", "quadrupole_coupling_size_MHz": 1.15, "highest_NQR_line_MHz": 0.31}, "O3": {"Vzz_1e21_V_per_m2": 2.36, "asymmetry": 0.61, "isotope": "17O", "quadrupole_coupling_size_MHz": 1.46, "highest_NQR_line_MHz": 0.412}}}, "ground_state": {"method": "r²SCAN+U", "program": "dft", "energy_above_hull_meV_per_atom": 0, "magnetic_order": "antiferromagnetic"}, "notes_on_the_results": {"notes": ["By Löwdin's projections, V's d orbitals hold 3.26 electrons, and dxy + dx²−y² − (dxz + dyz)/2 − dz² is −0.71, with z along the axis of Vzz. These counts move charge from anions to cations, so they compare only between sites with like neighbours, and to about 0.03 electron. A positive imbalance makes Vzz more positive, but uneven p orbitals, which aren't counted, often outweigh it.", "The gradients are those of the magnetic state, whose order, uneven filling of the orbitals or slight distortion can give a site a gradient or an asymmetry that the structure's symmetry forbids. Where it makes a site's atoms differ, the largest is given. Vzz runs from −10.6 to −10.3 at Ta. An NQR line leaves out the hyperfine field of that order, which would split it.", "Where the asymmetry is near 1, Vzz's sign and axis say little.", "The remaining notes are on the crystal's structure and ground state.", "The electrons with a U may settle in several states, and this is the lowest that a search found in this cell."]}, "run_times": {"this_property": ["r²SCAN+U single point with electric field gradients (40 atoms, 96 k-points, spin-polarised): 2.4 min on 16 vCPUs (AMD EPYC).", "r²SCAN+U single point (40 atoms, 96 k-points, spin-polarised): 3.1 min on 16 vCPUs (AMD EPYC).", "Together these used 87 vCPU-minutes."]}}